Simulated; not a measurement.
{"material": "amorphous SiO₂/largely crystalline HfO₂ with an oxide layer of 75% Ge and 25% Zr", "family": "dipole layers between amorphous silica and largely crystalline hafnia", "design": {"dopant": "Zr", "codopant": "Ge", "share": 75}, "added_cations_1e14_per_cm2": {"Ge": 5.44, "Zr": 1.81}, "method": "Learned potentials made this structure. NEP89 quenched the two films, and PET-MAD relaxed them, and then, with every mass set to 25 u, melted the middle of the stack at 5000 K, held it at 3200 K for 4.5 ps, cooled it to 1400 K in 9 ps and then to 100 K, and relaxed it. r²SCAN at 500 eV (PAW, Γ point, dipole correction) then relaxed it for up to 12 steps, towards 0.12 eV/Å. Atoms tagged 0 stayed where the potentials put them, and those tagged 2 moved as one body. The undoped stacks' and crystalline oxides' values were calculated beforehand in the DFT code, with the same PAW files. A threshold shift is the vacuum step of a blank, which is the same stack with a layer of HfO₂, less this stack's.", "check_against_measurements": "This method missed its check: for six elements, differences between mean shifts were 0.32 V off, where 0.25 was allowed and predicting no change gives 0.44. That supports a large change's direction, and not its size. The other quantities are unchecked. No measured shift was compared for Ge. No measured shift was compared for Zr.", "limits": "There is no silicon channel, gate metal or fixed charge, and the layer was put at the interface by hand. The potentials have no explicit long-range electrostatics. PET-MAD's energies favour large dipoles more than r²SCAN's do, so it probably exaggerates differences between layers. The slab's free faces can set its gap. The melt's height is fixed by an assumed volume for each oxide, which the added thickness mostly repeats.", "note": "This is one small glass. Its step scatters from glass to glass by 0.6 to 1.2 V, depending on the layer, so only the mean of many is a prediction. A state's shares are as the DFT code divides it among the atoms, and another division would give other shares.", "zero_of_the_shifts": "The blank only adds HfO₂ to HfO₂, which should shift nothing, yet its vacuum step lies 0.26 ± 0.05 V from that of the stack with no layer, for an unknown cause. So the zero of these shifts is unsure by about that much, and those from the blank were mostly more negative than the measured ones. This layer's mean shift is negative from the blank and positive from the stack with no layer, so the calculation doesn't show which way it moves a threshold.", "threshold_shift_of_all_cells_V": {"mean": -0.076, "standard_error": 0.07, "cells": 124, "mean_from_the_stack_with_no_layer": 0.179}, "r2SCAN": {"vacuum_step_hafnia_less_silica_eV": 0.381, "slab_gap_eV": 2.927, "highest_filled_state_shares": {"Si": 0.0, "O": 0.95, "Hf": 0.04, "Ge": 0.0, "Zr": 0.0}, "lowest_empty_state_shares": {"Si": 0.09, "O": 0.63, "Hf": 0.04, "Ge": 0.23, "Zr": 0.01}, "threshold_shift_V": -2.234, "largest_force_left_eV_per_angstrom": 0.101, "dopants": {"Ge": {"effective_coordination_number": 3.93, "oxygen_bond_angstrom": 1.752, "share_of_its_oxygens_on_Si": 0.38, "share_of_its_oxygens_on_Hf": 0.48}, "Zr": {"effective_coordination_number": 4.12, "oxygen_bond_angstrom": 2.019, "share_of_its_oxygens_on_Si": 0.4, "share_of_its_oxygens_on_Hf": 0.6}}, "Si_O_Si_bridges": 40, "oxygens_on_one_Si": 16, "O_O_bonds": 0}, "structure_from_the_learned_potentials": {"cell_angstrom": [10.5, 10.5, 29.0], "elements": "Si Si Si O O O O O Si O O O O O O O O O Si O Si O O O Si O O O O O Si O Si O O Si Si O Si Si Si O O O Si O O O Si O O Si O Si Si O O O O O O O O Si O O O Si Si O Si Si Hf O O Hf Hf O Hf O O O O O O Hf O Hf O Hf Hf O O Hf Hf O O O O Hf O O Hf O O O O Hf Hf Hf O Hf O O O O O Hf O O O O O Hf O Hf Hf O Hf O O O Hf O Hf O O O O O Hf O O O Ge Ge Zr O O O O Zr O O O O O O O O O O O Ge Ge O Ge Ge", "tags": "101000110010010110110100101010110101100011110110011011010001100101011000122122212221121222221212122211121121112211112121112121221111222221211121111111111111111111111111", "positions_angstrom": [[4.868, 8.562, 11.469], [5.356, 6.507, 5.837], [5.557, 1.58, 9.148], [4.18, 5.397, 5.676], [1.628, 4.806, 5.604], [1.114, 8.47, 7.771], [4.824, 2.45, 10.282], [0.039, 6.014, 12.116], [8.049, 5.33, 6.048], [6.78, 2.412, 8.501], [2.822, 9.095, 19.219], [6.089, 2.103, 5.984], [2.906, 4.525, 7.9], [1.611, 3.77, 11.957], [0.042, 10.028, 5.972], [8.849, 3.902, 11.824], [4.204, 3.796, 12.44], [6.75, 5.894, 5.243], [2.967, 5.564, 9.12], [3.611, 9.613, 11.478], [1.043, 8.726, 6.178], [5.165, 8.009, 9.948], [2.514, 9.02, 5.619], [9.442, 9.755, 8.305], [0.845, 0.895, 9.428], [4.476, 9.098, 7.523], [1.06, 10.387, 12.234], [7.927, 3.803, 6.557], [3.864, 0.045, 15.502], [8.487, 1.21, 6.754], [7.934, 5.016, 11.038], [2.641, 6.153, 12.263], [0.017, 8.71, 8.928], [8.684, 5.099, 9.602], [3.513, 2.834, 5.963], [9.948, 2.58, 18.887], [10.203, 6.568, 13.622], [0.571, 7.324, 5.518], [4.574, 1.642, 6.336], [4.758, 7.742, 8.357], [2.778, 3.097, 12.891], [2.306, 1.121, 10.134], [6.235, 0.215, 9.757], [3.019, 1.501, 12.627], [0.358, 5.767, 5.957], [10.252, 1.479, 10.484], [0.816, 9.757, 9.844], [5.62, 6.753, 7.419], [9.351, 6.058, 8.483], [1.587, 5.561, 9.988], [6.448, 4.34, 11.042], [4.083, 9.208, 5.942], [4.157, 5.04, 10.087], [1.417, 5.349, 11.59], [9.804, 0.37, 7.176], [9.769, 7.377, 9.361], [4.896, 7.964, 5.217], [0.142, 5.61, 7.578], [4.504, 1.344, 7.941], [8.823, 5.83, 14.168], [4.796, 7.405, 12.743], [0.369, 1.413, 7.881], [4.37, 0.25, 5.518], [4.903, 3.913, 10.966], [9.456, 5.36, 5.222], [8.846, 9.977, 11.374], [3.315, 7.041, 8.523], [10.102, 0.474, 11.781], [2.53, 0.344, 11.597], [8.207, 6.273, 7.369], [3.06, 4.377, 6.276], [7.349, 2.369, 6.965], [4.818, 4.707, 16.318], [10.005, 5.334, 23.726], [6.508, 8.14, 23.782], [8.395, 4.586, 15.731], [1.259, 9.292, 23.351], [10.007, 0.084, 23.727], [8.256, 4.041, 23.355], [1.636, 5.924, 17.721], [1.257, 7.822, 21.96], [1.255, 5.297, 21.768], [3.006, 5.334, 23.722], [0.967, 6.115, 14.558], [5.778, 8.888, 17.033], [3.007, 1.458, 22.252], [4.877, 2.892, 15.169], [8.259, 9.291, 23.355], [6.504, 2.891, 23.783], [6.506, 1.455, 22.257], [1.256, 4.042, 23.35], [8.254, 2.57, 21.969], [6.625, 0.508, 15.196], [3.008, 6.708, 22.252], [2.675, 1.586, 15.849], [4.765, 0.047, 21.769], [7.725, 0.168, 18.254], [3.008, 8.144, 23.777], [4.762, 5.298, 21.77], [4.757, 4.041, 23.352], [2.439, 1.206, 17.825], [3.004, 6.527, 19.968], [1.403, 5.141, 19.668], [8.258, 7.821, 21.966], [9.617, 1.409, 13.022], [3.076, 3.61, 16.83], [8.256, 5.294, 21.772], [4.711, 5.366, 19.598], [7.658, 8.143, 16.89], [1.612, 0.059, 19.6], [4.76, 7.822, 21.964], [10.005, 1.455, 22.255], [9.762, 1.652, 17.528], [9.262, 9.327, 16.397], [0.08, 9.648, 18.75], [6.486, 6.166, 20.07], [8.256, 0.045, 21.772], [1.569, 4.809, 15.957], [6.506, 5.332, 23.729], [10.282, 1.52, 20.056], [7.258, 3.031, 16.557], [0.628, 3.63, 18.707], [1.255, 0.047, 21.768], [8.314, 5.982, 19.283], [10.01, 8.143, 23.778], [2.868, 7.583, 18.004], [4.761, 9.292, 23.353], [1.255, 2.57, 21.961], [7.05, 2.041, 18.437], [3.513, 5.866, 15.091], [5.82, 1.95, 19.881], [5.284, 1.293, 17.444], [6.508, 6.705, 22.256], [4.758, 2.572, 21.963], [10.006, 6.706, 22.254], [6.507, 0.082, 23.731], [3.008, 0.084, 23.721], [3.197, 3.984, 19.698], [3.005, 2.894, 23.776], [2.275, 3.241, 14.44], [3.952, 2.314, 18.815], [3.008, 1.371, 20.228], [10.007, 2.893, 23.78], [10.154, 6.183, 20.02], [5.361, 10.399, 16.337], [9.404, 10.424, 17.792], [0.924, 9.124, 15.026], [1.828, 8.379, 16.58], [6.325, 5.33, 15.045], [4.482, 6.31, 17.716], [1.135, 0.569, 15.258], [6.798, 6.722, 13.616], [5.408, 3.958, 18.2], [8.522, 3.429, 19.025], [7.267, 8.006, 14.878], [8.169, 7.832, 18.767], [7.707, 6.403, 11.829], [7.677, 3.084, 14.161], [10.083, 8.152, 13.798], [6.256, 9.224, 12.025], [10.253, 4.1, 16.008], [8.072, 5.948, 17.154], [2.508, 8.478, 13.939], [3.187, 6.939, 13.697], [8.325, 2.498, 12.64], [6.996, 1.546, 12.024], [6.462, 2.232, 15.167], [7.165, 10.482, 11.237]]}, "structure_after_r2SCAN": {"cell_angstrom": [10.5, 10.5, 29.0], "elements": "Si Si Si O O O O O Si O O O O O O O O O Si O Si O O O Si O O O O O Si O Si O O Si Si O Si Si Si O O O Si O O O Si O O Si O Si Si O O O O O O O O Si O O O Si Si O Si Si Hf O O Hf Hf O Hf O O O O O O Hf O Hf O Hf Hf O O Hf Hf O O O O Hf O O Hf O O O O Hf Hf Hf O Hf O O O O O Hf O O O O O Hf O Hf Hf O Hf O O O Hf O Hf O O O O O Hf O O O Ge Ge Zr O O O O Zr O O O O O O O O O O O Ge Ge O Ge Ge", "tags": "101000110010010110110100101010110101100011110110011011010001100101011000122122212221121222221212122211121121112211112121112121221111222221211121111111111111111111111111", "positions_angstrom": [[4.929, 8.676, 11.439], [5.356, 6.507, 5.837], [5.555, 1.596, 9.154], [4.18, 5.397, 5.676], [1.628, 4.806, 5.604], [1.114, 8.47, 7.771], [4.837, 2.487, 10.278], [0.146, 6.251, 12.067], [8.049, 5.33, 6.048], [6.78, 2.412, 8.501], [3.158, 9.587, 19.052], [6.089, 2.103, 5.984], [2.906, 4.525, 7.9], [1.654, 3.946, 11.962], [0.042, 10.028, 5.972], [8.988, 4.005, 11.764], [4.275, 3.932, 12.387], [6.75, 5.894, 5.243], [3.003, 5.566, 9.111], [3.738, 9.801, 11.424], [1.043, 8.726, 6.178], [5.183, 8.068, 9.927], [2.514, 9.02, 5.619], [9.442, 9.755, 8.305], [0.86, 0.91, 9.419], [4.476, 9.098, 7.523], [1.154, 10.506, 12.218], [7.927, 3.803, 6.557], [4.142, 0.381, 15.429], [8.487, 1.21, 6.754], [7.989, 5.066, 11.019], [2.745, 6.338, 12.158], [0.017, 8.71, 8.928], [8.697, 5.08, 9.559], [3.513, 2.834, 5.963], [10.309, 3.091, 18.646], [10.394, 6.889, 13.557], [0.571, 7.324, 5.518], [4.574, 1.642, 6.336], [4.758, 7.742, 8.357], [2.844, 3.285, 12.859], [2.329, 1.174, 10.082], [6.258, 0.26, 9.791], [3.054, 1.681, 12.582], [0.358, 5.767, 5.957], [10.287, 1.524, 10.473], [0.819, 9.772, 9.836], [5.62, 6.753, 7.419], [9.351, 6.058, 8.483], [1.624, 5.605, 9.954], [6.537, 4.333, 10.995], [4.083, 9.208, 5.942], [4.247, 5.076, 10.017], [1.489, 5.516, 11.567], [9.804, 0.37, 7.176], [9.765, 7.381, 9.353], [4.896, 7.964, 5.217], [0.142, 5.61, 7.578], [4.504, 1.344, 7.941], [8.992, 6.213, 14.084], [4.858, 7.569, 12.716], [0.369, 1.413, 7.881], [4.37, 0.25, 5.518], [4.982, 3.967, 10.93], [9.456, 5.36, 5.222], [8.914, 10.049, 11.392], [3.315, 7.041, 8.523], [10.17, 0.545, 11.793], [2.614, 0.488, 11.575], [8.207, 6.273, 7.369], [3.06, 4.377, 6.276], [7.349, 2.369, 6.965], [5.027, 5.116, 16.218], [10.374, 5.888, 23.556], [6.878, 8.695, 23.611], [8.567, 5.013, 15.657], [1.628, 9.846, 23.18], [10.376, 0.638, 23.557], [8.625, 4.596, 23.185], [1.931, 6.428, 17.602], [1.626, 8.376, 21.79], [1.625, 5.852, 21.598], [3.375, 5.888, 23.552], [1.197, 6.436, 14.461], [6.037, 9.264, 16.99], [3.376, 2.013, 22.082], [5.056, 3.238, 15.101], [8.628, 9.845, 23.185], [6.873, 3.446, 23.612], [6.875, 2.009, 22.087], [1.626, 4.596, 23.18], [8.624, 3.125, 21.798], [6.873, 0.871, 15.112], [3.377, 7.262, 22.082], [2.967, 1.942, 15.759], [5.135, 0.602, 21.599], [8.056, 0.523, 17.985], [3.377, 8.698, 23.607], [5.132, 5.852, 21.6], [5.127, 4.596, 23.182], [2.733, 1.655, 17.72], [3.333, 7.022, 19.792], [1.753, 5.608, 19.533], [8.627, 8.375, 21.796], [9.708, 1.505, 13.021], [3.33, 4.01, 16.771], [8.625, 5.849, 21.602], [5.056, 5.867, 19.452], [7.965, 8.618, 16.792], [1.955, 0.552, 19.462], [5.129, 8.376, 21.794], [10.374, 2.01, 22.084], [10.048, 2.107, 17.337], [9.636, 9.731, 16.205], [0.423, 10.148, 18.595], [6.821, 6.705, 19.883], [8.626, 0.6, 21.602], [1.763, 5.169, 16.003], [6.876, 5.886, 23.559], [10.664, 2.089, 19.854], [7.482, 3.426, 16.448], [0.979, 4.158, 18.387], [1.625, 0.601, 21.598], [8.66, 6.451, 19.159], [10.379, 8.698, 23.608], [3.199, 8.072, 17.846], [5.13, 9.846, 23.182], [1.624, 3.125, 21.79], [7.434, 2.425, 18.303], [3.636, 6.152, 15.031], [6.212, 2.42, 19.733], [5.607, 1.7, 17.344], [6.878, 7.26, 22.086], [5.127, 3.127, 21.792], [10.376, 7.261, 22.083], [6.877, 0.636, 23.56], [3.378, 0.639, 23.55], [3.531, 4.476, 19.574], [3.374, 3.448, 23.606], [2.435, 3.522, 14.406], [4.286, 2.802, 18.674], [3.372, 1.856, 20.071], [10.377, 3.448, 23.609], [10.513, 6.648, 19.852], [5.632, 10.769, 16.276], [9.766, 10.861, 17.581], [1.121, 9.511, 14.915], [2.094, 8.801, 16.434], [6.504, 5.706, 14.917], [4.768, 6.75, 17.542], [1.418, 0.937, 15.171], [6.965, 7.109, 13.525], [5.702, 4.421, 18.077], [8.872, 3.921, 18.801], [7.487, 8.382, 14.797], [8.605, 8.3, 18.615], [7.732, 6.48, 11.729], [7.814, 3.4, 14.044], [10.296, 8.474, 13.676], [6.367, 9.276, 11.991], [10.414, 4.546, 15.9], [8.293, 6.423, 17.028], [2.666, 8.759, 13.802], [3.195, 7.153, 13.628], [8.448, 2.628, 12.619], [7.113, 1.661, 12.003], [6.645, 2.592, 15.112], [7.246, 10.588, 11.246]]}, "run_times": ["melt and quench of 2 cells with the learned potential PET-MAD, 64 runs (168 atoms): 2,061 to 5,232 s each on 4 vCPUs (AMD EPYC, Intel Xeon).", "r²SCAN relaxation, 128 runs (168 atoms): 105 to 713 s each on 16 vCPUs (AMD EPYC, Intel Xeon).", "HSE06 single point, 3 runs (168 atoms): 410 to 518 s each on 16 vCPUs (AMD EPYC)."]}